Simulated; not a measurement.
{"formula": "LaRhTl", "space_group": "P-62m", "property": "Bader charges", "method": {"name": "r²SCAN, with Bader's analysis of the density", "program": "our DFT code", "known_error": "In our tests on over 100 crystals, our DFT code's and VASP's mean charges of an element differed by 0.01 e in the median, and by about 0.3 e at most, in perchlorates, where our DFT code's match a calculation with all the electrons."}, "notes": ["Sites are numbered by element in the order of the structure's list, and are given only where an element's atoms differ by 0.05 e or more.", "A Bader charge is not an oxidation state: in a salt it's usually smaller, and in an alloy it also counts how the atoms share the space.", "Our own script averages the atoms' charges, and gives any maximum of the density on a bond between two like atoms of a non-metal or metalloid to those atoms.", "Electrons between the atoms, as in an electride, count as an atom's unless the density has a maximum there.", "The values leave out spin–orbit coupling."], "structure": {"cell": {"a": 7.769, "c": 4.082}, "sites": [["La", "3f", 0.4088, 0, 0], ["Rh", "1a", 0, 0, 0], ["Rh", "2d", "1/3", "2/3", 0.5], ["Tl", "3g", 0.7471, 0, 0.5]], "relaxed_in": "r²SCAN", "starting_structure": "a calculated one from the Alexandria database"}, "values": {"mean_charges_e": {"La": 1.43, "Rh": -1.1, "Tl": -0.33}, "charges_of_unlike_sites_e": {"Rh1": -0.82, "Rh2": -1.23}, "mean_basin_volumes_Å3": {"La": 22.2, "Rh": 23.9, "Tl": 25.1}}, "ground_state": {"method": "r²SCAN", "program": "our DFT code", "energy_above_hull_meV_per_atom": 0, "magnetic_order": "none"}, "run_times": {"this_property": ["Our DFT code, r²SCAN single point with Bader charges (9 atoms, 588 k-points): 23 s on 4 vCPUs (AMD EPYC)."]}}